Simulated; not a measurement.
{"series": "on α-cristobalite SiO₂(101) with 4.9 single silanols per nm²: first a precursor of Zr binds at O–H and loses NMe₂ as HNMe₂; and in this step one grafted NMe₂ takes a hydrogen from another and leaves as HNMe₂", "what_changes": "the rest of the precursor", "about": "These values are gathered from the members' own records, and the series may have further members that aren't given here. A pair of members is compared in the methods that have both. The methods disagree on it if two put it in opposite orders, each by more than any stated margin, and it's otherwise too close to tell if one is within that margin. Signs are counted likewise. A percentage is null where the mean size is within the margin. Agreement between methods doesn't show that they're right.", "quantities": [{"quantity": "the barrier from the lowest earlier minimum on the surface to the saddle, in eV", "methods_and_checks": ["Plane-wave PAW DFT on slabs in the DFT code, with no zero-point terms. A learned potential proposed the structures, r²SCAN+rVV10 converged them, and any other method is a single point on those. This sort of step hasn't been checked against measurements. Where 17 of our saddles' energies from the gas were set against experiments, mostly for small molecules on silicon and metals, r²SCAN+rVV10 was off by 0.38 eV on average (70% of their mean size), and too low in 16. On the same structures the error was 0.30 eV (55%) in rev-vdW-DF2, 0.28 eV (51%) in RPBE. RPBE has no dispersion term, so can put a state that dispersion binds, as it does a large adsorbed molecule, far too high. The methods' agreement is therefore also counted without it."], "members": [{"member": "Zr(NMe₂)₄", "note": "Its own record lists a doubt. It counts from a metastable form of the surface, which other members may not.", "r²SCAN+rVV10": 1.32, "HSE06-D3(BJ)": 1.34, "rev-vdW-DF2": 1.3, "RPBE": 1.42, "ωB97M-V": 1.49}, {"member": "ZrCp(NMe₂)₃", "note": "Its own record lists a doubt.", "r²SCAN+rVV10": 1.49, "HSE06-D3(BJ)": 1.48, "rev-vdW-DF2": 1.44, "RPBE": 1.44, "ωB97M-V": 1.63}], "agreement": {"margin": 0.03, "all methods but RPBE": {"on_each_member's_sign": {"agree": 2, "disagree": 0}, "on_each_pair's_order": {"agree": 1, "disagree": 0}}, "all methods": {"on_each_member's_sign": {"agree": 2, "disagree": 0}, "on_each_pair's_order": {"agree": 0, "disagree": 0, "too_close_to_tell": 1}}, "HSE06-D3(BJ) against r²SCAN+rVV10": {"on_each_member's_sign": {"agree": 2, "disagree": 0}, "on_each_pair's_order": {"agree": 1, "disagree": 0}, "mean_difference": 0.005, "mean_absolute_difference_as_percent_of_the_mean_size": 1.1, "mean_absolute_difference_in_changes_between_members_as_percent_of_their_mean_size": 17.6}, "rev-vdW-DF2 against r²SCAN+rVV10": {"on_each_member's_sign": {"agree": 2, "disagree": 0}, "on_each_pair's_order": {"agree": 1, "disagree": 0}, "mean_difference": -0.035, "mean_absolute_difference_as_percent_of_the_mean_size": 2.5, "mean_absolute_difference_in_changes_between_members_as_percent_of_their_mean_size": 17.6}, "ωB97M-V against r²SCAN+rVV10": {"on_each_member's_sign": {"agree": 2, "disagree": 0}, "on_each_pair's_order": {"agree": 1, "disagree": 0}, "mean_difference": 0.155, "mean_absolute_difference_as_percent_of_the_mean_size": 11.0, "mean_absolute_difference_in_changes_between_members_as_percent_of_their_mean_size": 17.6}, "RPBE against r²SCAN+rVV10": {"on_each_member's_sign": {"agree": 2, "disagree": 0}, "on_each_pair's_order": {"agree": 0, "disagree": 0, "too_close_to_tell": 1}, "mean_difference": 0.025, "mean_absolute_difference_as_percent_of_the_mean_size": 5.3, "mean_absolute_difference_in_changes_between_members_as_percent_of_their_mean_size": 88.2}}}, {"quantity": "the largest rise on the whole way from the reactants to the products, any desorption included, in eV", "methods_and_checks": ["Plane-wave PAW DFT on slabs in the DFT code, with no zero-point terms. A learned potential proposed the structures, r²SCAN+rVV10 converged them, and any other method is a single point on those. This sort of step hasn't been checked against measurements. Where 17 of our saddles' energies from the gas were set against experiments, mostly for small molecules on silicon and metals, r²SCAN+rVV10 was off by 0.38 eV on average (70% of their mean size), and too low in 16. On the same structures the error was 0.30 eV (55%) in rev-vdW-DF2, 0.28 eV (51%) in RPBE. RPBE has no dispersion term, so can put a state that dispersion binds, as it does a large adsorbed molecule, far too high. The methods' agreement is therefore also counted without it."], "members": [{"member": "Zr(NMe₂)₄", "note": "Its own record lists a doubt. It counts from a metastable form of the surface, which other members may not.", "r²SCAN+rVV10": 1.32, "HSE06-D3(BJ)": 1.34, "rev-vdW-DF2": 1.3, "RPBE": 1.42, "ωB97M-V": 1.49}, {"member": "ZrCp(NMe₂)₃", "note": "Its own record lists a doubt.", "r²SCAN+rVV10": 1.49, "HSE06-D3(BJ)": 1.48, "rev-vdW-DF2": 1.44, "RPBE": 1.44, "ωB97M-V": 1.63}], "agreement": {"margin": 0.03, "all methods but RPBE": {"on_each_member's_sign": {"agree": 2, "disagree": 0}, "on_each_pair's_order": {"agree": 1, "disagree": 0}}, "all methods": {"on_each_member's_sign": {"agree": 2, "disagree": 0}, "on_each_pair's_order": {"agree": 0, "disagree": 0, "too_close_to_tell": 1}}, "HSE06-D3(BJ) against r²SCAN+rVV10": {"on_each_member's_sign": {"agree": 2, "disagree": 0}, "on_each_pair's_order": {"agree": 1, "disagree": 0}, "mean_difference": 0.005, "mean_absolute_difference_as_percent_of_the_mean_size": 1.1, "mean_absolute_difference_in_changes_between_members_as_percent_of_their_mean_size": 17.6}, "rev-vdW-DF2 against r²SCAN+rVV10": {"on_each_member's_sign": {"agree": 2, "disagree": 0}, "on_each_pair's_order": {"agree": 1, "disagree": 0}, "mean_difference": -0.035, "mean_absolute_difference_as_percent_of_the_mean_size": 2.5, "mean_absolute_difference_in_changes_between_members_as_percent_of_their_mean_size": 17.6}, "ωB97M-V against r²SCAN+rVV10": {"on_each_member's_sign": {"agree": 2, "disagree": 0}, "on_each_pair's_order": {"agree": 1, "disagree": 0}, "mean_difference": 0.155, "mean_absolute_difference_as_percent_of_the_mean_size": 11.0, "mean_absolute_difference_in_changes_between_members_as_percent_of_their_mean_size": 17.6}, "RPBE against r²SCAN+rVV10": {"on_each_member's_sign": {"agree": 2, "disagree": 0}, "on_each_pair's_order": {"agree": 0, "disagree": 0, "too_close_to_tell": 1}, "mean_difference": 0.025, "mean_absolute_difference_as_percent_of_the_mean_size": 5.3, "mean_absolute_difference_in_changes_between_members_as_percent_of_their_mean_size": 88.2}}}]}